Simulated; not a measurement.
{"formula": "LiNiPO4", "space_group": "Pnma", "property": "the electronic and static permittivities, Born charges and optical vibrations at Γ", "method": {"name": "the dielectric response, starting from the crystal as relaxed in revPBE", "program": "our DFT code", "run_in": "revPBE", "as_run": ["Our DFT code calculated the response to a field and the vibrations at Γ by perturbation theory in revPBE, for the relaxed crystal, in its magnetic order."], "by_quantity": ["birefringence: revPBE, of the electrons alone, at long wavelengths; in size", "refractive index: revPBE, of the electrons alone, at long wavelengths"], "in_general": "Perturbation theory gives the electronic permittivity and, except in most magnets, the Born charges. Where it can't take the ground state's functional, another stands in. Harmonic vibrations give the ions' part. Against measurements, r²SCAN's electronic permittivity was typically 5% off (HSE06's 2%), at worst 31% high or 66% low, and the top frequency 3%. Across 120 crystals, r²SCAN's static permittivity was typically 4% off below 20, and 21% above. Our DFT code gives the electrons' response and force constants. A repeat uses VASP. Our own scripts take slopes where runs give only forces or Berry phases, impose symmetry and sum rules, find the modes, and apply Gonze and Lee's formulas."}, "notes": ["Our DFT code calculated the response to a field and the vibrations at Γ by perturbation theory in revPBE, for the relaxed crystal, in its magnetic order."], "structure": {"cell": {"a": 10.22, "b": 5.997, "c": 4.769}, "sites": [["Li", "4a", 0, 0, 0], ["Ni", "4c", 0.2246, 0.25, 0.4879], ["P", "4c", 0.4047, 0.25, 0.92], ["O", "4c", 0.0471, 0.25, 0.6998], ["O", "4c", 0.4005, 0.25, 0.2432], ["O", "8d", 0.1668, 0.5438, 0.279]], "relaxed_in": "revPBE", "starting_structure": "a measured one from the Crystallography Open Database"}, "values": {"electronic_permittivity": 3.98, "static_permittivity": 9.6, "refractive_index": 1.996, "birefringence": 0.037, "lowest_optical_vibration_at_Γ_in_cm⁻¹": 99, "highest_vibration_at_Γ_without_the_longitudinal_shift_in_cm⁻¹": 1059, "highest_vibration_at_Γ_with_the_longitudinal_shift_in_cm⁻¹": 1093}, "notes_on_the_results": {"notes": ["Electronic permittivity ε∞, with the ions held: 4.04 along a, 4.02 along b and 3.89 along c, with a mean of 3.98. Well below the gap and above the vibrations, the mean gives a refractive index of 1.996, and the birefringence is 0.037.", "Born charges in e, as means over directions: Li +1.15 (principal values +0.84, +1.21 and +1.41), Ni +2.22 (principal values +1.98, +2.33 and +2.35), P +3.43 (principal values +3.10, +3.44 and +3.76), O1 −1.73 (principal values −2.73, −1.31 and −1.14), O2 −1.67 (principal values −2.61, −1.33 and −1.08), O3 −1.70 (principal values −2.32, −1.72 and −1.07).", "Static permittivity, with the ions free and the cell held: 10.2 along a, 9.67 along b and 8.91 along c, with a mean of 9.59. Of the 5.60 that the ions add to the mean, 1.25 comes from the vibration at 224 cm⁻¹ (kinetic energy 52% Li, 23% O and 16% Ni), 0.85 from that at 188 cm⁻¹ (61% Li, 18% O and 14% Ni) and 0.61 from that at 327 cm⁻¹ (53% Li and 39% O). The polar vibrations' mean frequency, weighted by what each adds and taken over inverse squares, is 259 cm⁻¹.", "Optical vibrations at Γ, without the longitudinal shift, run from 99 to 1059 cm⁻¹, and number 81. The lowest one's kinetic energy is 54% Ni, 35% O and 11% P, and the highest one's 56% O and 43% P. With the field that a long polar wave brings, the highest frequency in any direction is 1093 cm⁻¹."]}, "run_times": {"this_calculation": ["Our DFT code, revPBE DFPT Γ-point phonons, permittivity and Born charges with their ground state (28 atoms, 48 k-points, 192-point k-mesh for the field's response in a reduced basis, spin-polarised): 19 min on 16 vCPUs (AMD EPYC)."]}}